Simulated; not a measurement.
{"formula": "ZrTi2Pd4Sb4", "space_group": "I-42m", "property": "refractive index and optical absorption", "method": {"name": "r²SCAN by independent particles, moved to HSE06's gap, without excitons, local fields, phonons or spin–orbit coupling", "program": "dft", "known_error": "In our tests on 54 crystals with direct gaps over 1.2 eV, it missed the refractive index measured below the gap by 3% on average, while Abbe numbers were about a quarter too high, and absorption near the edge was often only half the measured."}, "notes": ["If p, d or f levels of Sb form a band edge, spin–orbit coupling mixes them, which can brighten a weak or forbidden transition, though not one that parity forbids.", "The onsets share the error of HSE06's gap. In our tests on nine compounds of Pd, Pt or Ir without moments, none an oxide, fluoride or chloride, HSE06 missed the measured gap by 0.3 eV on average, either way."], "caution": "Some of these results are doubtful; see the notes after them.", "structure": {"cell": {"a": 6.244, "c": 12.281}, "sites": [["Zr", "2a", 0, 0, 0], ["Ti", "4d", 0, 0.5, 0.25], ["Pd", "8i", 0.2415, 0.2415, 0.1325], ["Sb", "4c", 0, 0.5, 0], ["Sb", "4e", 0, 0, 0.2607]], "relaxed_in": "r²SCAN", "starting_structure": "a calculated one from the Open Quantum Materials Database"}, "values": {"refractive_index_at_long_wavelengths": 4.19, "electronic_permittivity": 17.5, "refractive_index_at_589_nm": 5.34, "refractive_index_at_589_nm_by_polarisation": {"across c": 5.6, "along c": 4.79}, "birefringence_at_long_wavelengths": 0.001, "birefringence_at_589_nm": 0.804, "abbe_number": null, "onset_of_direct_absorption_at_1_per_μm_eV": 1.54, "onset_above_band_gap_eV": 0.51, "onset_of_direct_absorption_at_10_per_μm_eV": 1.69, "direct_absorption_at_589_nm_per_μm": 53, "efficiency_of_an_ideal_solar_cell_0.5_μm_thick_by_direct_absorption_percent": 19.0}, "ground_state": {"method": "r²SCAN", "program": "dft", "energy_above_hull_meV_per_atom": 9, "magnetic_order": "none"}, "notes_on_the_results": {"notes": ["Every transition is moved up by 0.37 eV, which makes the least direct gap 1.43 eV, as in HSE06. The band gap in HSE06 is 1.03 eV, and without phonons nothing is absorbed between the two.", "The transition across r²SCAN's least direct gap, at Γ, is weak: its Kane energy 2|p|²/m is 0.19 eV, as a mean over polarisations (0.29 across c and 0.00 along c). That is summed over the 2 transitions within about 0.03 eV of the lowest. The first transition at that point whose mean Kane energy is 1 eV or more lies 1.32 eV higher.", "The polarisations' onsets lie close together: their spread, from where one reaches 1 per μm to where all do, is 0.05 eV.", "Up to 8 eV, the mean ε₂, smoothed, has peaks of 27 at 2.2 eV and 11 at 5.2 eV.", "Light of 589 nm lies above the direct gap, so the index there is the real part of a complex one, which we haven't tested and which can change fast with the wavelength. The mean index doesn't rise from 656 nm to 486, where it is 5.83 and 4.09, so it has no Abbe number.", "Sunlight (AM1.5G) offers 46.8 mA/cm² above the band gap of 1.03 eV, of which a film 500 nm thick on a mirror, with no reflection at its front, absorbs 28.6 by direct transitions. With only the radiative loss of a perfect absorber with that gap, a film's efficiency would be 19.0%. With so indirect a gap a real film also absorbs with a phonon's help, as silicon does, and could be far more efficient.", "Spin–orbit coupling, which is left out, narrows the least direct gap by 0.05 eV, and may move the onsets by as much.", "The remaining notes are on the crystal's structure and ground state.", "Without spin–orbit coupling, a narrow gap in r²SCAN of a compound of Sb, Te, Hg or Tl can be too wide as well as too narrow."]}, "run_times": {"this_property": ["HSE06 single point with band energies (11 atoms, 75 k-points, bands at 7 k-points): 63 s on 16 vCPUs (AMD EPYC).", "r²SCAN single point with independent-particle optics, 2 runs (11 atoms, 147 k-points): 31 s (1 k-point for the optics, 52 empty bands) and 8.8 min (81 empty bands) on 4 vCPUs (AMD EPYC).", "Together these used 54 vCPU-minutes."]}}